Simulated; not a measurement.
{"formula": "TlAsSe2", "space_group": "P2_1/c", "property": "a calculation that gave no result", "of": "relaxed structure and ground state", "method": {"name": "r²SCAN", "program": "ABINIT 10.8.3", "in_general": "The crystal is relaxed with density functional theory in ABINIT, a plane-wave PAW code, using r²SCAN, a meta-GGA functional, with spin. DFT starts from a learned potential's guess (PET-MAD or PET-OMat) where that lies near the starting structure, and from the starting structure too where the guess goes far. A few collinear magnetic orders are tried wherever a moment survives, and the relaxation keeps the starting symmetry unless such an order lowers it. All this is at 0 K, for perfectly ordered crystals, without zero-point energy, spin–orbit coupling, a Hubbard U or long-range dispersion forces. ABINIT's PAW files are the JTH set, which was made with PBE."}, "notes": ["Its times may leave out other runs that it had begun."], "structure": {"relaxed_in": null, "starting_structure": "a measured one from the Crystallography Open Database", "before_relaxation": {"space_group": "P2_1/c", "cell": {"a": 6.243, "b": 23.633, "c": 12.356, "beta": 106.66}, "sites": [["Tl", "4e", 0.0498, 0.1782, 0.2779], ["Tl", "4e", 0.1452, 0.5642, 0.6038], ["Tl", "4e", 0.152, 0.0743, 0.6166], ["Tl", "4e", 0.3366, 0.1716, 0.9951], ["As", "4e", 0.2152, 0.7027, 0.0051], ["As", "4e", 0.3765, 0.6894, 0.7474], ["As", "4e", 0.4101, 0.554, 0.3598], ["As", "4e", 0.4202, 0.0562, 0.3914], ["Se", "4e", 0.0105, 0.6903, 0.7627], ["Se", "4e", 0.1473, 0.6957, 0.4812], ["Se", "4e", 0.2256, 0.065, 0.1639], ["Se", "4e", 0.2292, 0.5674, 0.1479], ["Se", "4e", 0.3398, 0.0442, 0.8714], ["Se", "4e", 0.345, 0.5416, 0.885], ["Se", "4e", 0.4364, 0.1938, 0.5487], ["Se", "4e", 0.4432, 0.7148, 0.2196]]}}, "notes_on_the_results": {"notes": ["The electrons did not reach self-consistency."]}, "run_times": {"this_calculation": ["The learned potential PET-MAD, first guess at the structure, which DFT may not use (64 atoms): 17 s on 4 vCPUs (Intel Xeon).", "ABINIT, r²SCAN single point (64 atoms, 6 k-points, spin-polarised, light settings): 62 min on 16 vCPUs (Intel Xeon).", "ABINIT, r²SCAN single point (64 atoms, 6 k-points, spin-polarised, light settings): 41 min on 32 vCPUs (AMD EPYC).", "The learned potential PET-OMat, finite-difference Hessian to precondition DFT's relaxation, 3 runs (64 atoms): 19 to 28 s each on 4 vCPUs (AMD EPYC), summing to 70 s.", "ABINIT, r²SCAN relaxation, 2 runs (64 atoms): 3.4 h (6 k-points, 7 steps) and 6.5 h (4 k-points, 9 steps) on 32 vCPUs.", "ABINIT, r²SCAN relaxation, with its SCF unconverged, 2 runs (64 atoms, 12 k-points): 3.4 to 4.4 h each on 16 vCPUs (Intel Xeon).", "ABINIT, check of an input that wasn't run, unfinished: 2 s on 16 vCPUs (AMD EPYC).", "Together these used 480 vCPU-hours."]}}